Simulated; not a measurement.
{"series": "an adatom's exchange into the top layer, as the dopant changes (crystal: Si; face: (001)-2×1; cover: none; strain: strained by −3.0% in its plane)", "what_changes": "the dopant", "about": "These values are gathered from the members' own records, and the series may have further members that aren't given here. A pair of members is compared in the methods that have both. The methods disagree on it if two put it in opposite orders, each by more than any stated margin, and it's otherwise too close to tell if one is within that margin. Signs are counted likewise. A percentage is null where the mean size is within the margin. Agreement between methods doesn't show that they're right.", "quantities": [{"quantity": "the barrier from the lowest earlier minimum on the surface to the saddle, in eV", "methods_and_checks": ["Plane-wave PAW DFT on slabs in the DFT code, with no zero-point terms. A learned potential proposed the structures, r²SCAN+rVV10 converged them, and any other method is a single point on those. This sort of step hasn't been checked against measurements. Where 17 of our saddles' energies from the gas were set against experiments, mostly for small molecules on silicon and metals, r²SCAN+rVV10 was off by 0.38 eV on average (70% of their mean size), and too low in 16. On the same structures the error was 0.30 eV (55%) in rev-vdW-DF2, 0.28 eV (51%) in RPBE. RPBE has no dispersion term, so can put a state that dispersion binds, as it does a large adsorbed molecule, far too high. The methods' agreement is therefore also counted without it."], "members": [{"member": "Al", "note": "No path was found."}, {"member": "As", "note": "Its own record lists a doubt. In one of its states a bare dimer is flat, and the methods disagree on what that costs. ", "r²SCAN+rVV10": 1.13, "HSE06-D3(BJ)": 1.12, "rev-vdW-DF2": 0.94, "RPBE": 1.01}, {"member": "Bi", "note": "Its own record lists a doubt. ", "r²SCAN+rVV10": 1.33, "HSE06-D3(BJ)": 1.09, "rev-vdW-DF2": 1.07, "RPBE": 1.32}, {"member": "C", "note": "Its own record lists a doubt. ", "r²SCAN+rVV10": 1.12, "HSE06-D3(BJ)": 1.09, "rev-vdW-DF2": 0.99, "RPBE": 0.98}, {"member": "Ga", "note": "Its own record lists a doubt. In one of its states a bare dimer is flat, and the methods disagree on what that costs. ", "r²SCAN+rVV10": 1.31, "HSE06-D3(BJ)": 1.24, "rev-vdW-DF2": 1.19, "RPBE": 1.31}, {"member": "Ge", "note": "Its own record lists a doubt. ", "r²SCAN+rVV10": 1.29, "HSE06-D3(BJ)": 1.42, "rev-vdW-DF2": 1.21, "RPBE": 1.25}, {"member": "In", "note": "Its own record lists a doubt. ", "r²SCAN+rVV10": 1.82, "HSE06-D3(BJ)": 1.9, "rev-vdW-DF2": 1.52, "RPBE": 1.56}, {"member": "N", "note": "Its own record lists a doubt. ", "r²SCAN+rVV10": 1.0, "HSE06-D3(BJ)": 1.05, "rev-vdW-DF2": 0.78, "RPBE": 0.86}, {"member": "P", "note": "Its own record lists a doubt. ", "r²SCAN+rVV10": 1.12, "HSE06-D3(BJ)": 1.07, "rev-vdW-DF2": 0.89, "RPBE": 0.96}, {"member": "Pb", "note": "Its own record lists a doubt. ", "r²SCAN+rVV10": 1.41, "HSE06-D3(BJ)": 1.56, "rev-vdW-DF2": 1.37, "RPBE": 1.37}, {"member": "S", "note": "Its own record lists a doubt. ", "r²SCAN+rVV10": 1.58, "HSE06-D3(BJ)": 1.54, "rev-vdW-DF2": 1.41, "RPBE": 1.51}, {"member": "Sb", "note": "Its own record lists a doubt. ", "r²SCAN+rVV10": 1.19, "HSE06-D3(BJ)": 1.07, "rev-vdW-DF2": 0.98, "RPBE": 1.04}, {"member": "Sn", "note": "Its own record lists a doubt. ", "r²SCAN+rVV10": 1.57, "HSE06-D3(BJ)": 1.65, "rev-vdW-DF2": 1.41, "RPBE": 1.51}, {"member": "Te", "note": "Its own record lists a doubt. ", "r²SCAN+rVV10": 1.82, "HSE06-D3(BJ)": 1.78, "rev-vdW-DF2": 1.52, "RPBE": 1.66}], "agreement": {"margin": 0.03, "all methods but RPBE": {"on_each_member's_sign": {"agree": 13, "disagree": 0}, "on_each_pair's_order": {"agree": 60, "disagree": 2, "too_close_to_tell": 16}}, "all methods": {"on_each_member's_sign": {"agree": 13, "disagree": 0}, "on_each_pair's_order": {"agree": 60, "disagree": 4, "too_close_to_tell": 14}}, "HSE06-D3(BJ) against r²SCAN+rVV10": {"on_each_member's_sign": {"agree": 13, "disagree": 0}, "on_each_pair's_order": {"agree": 60, "disagree": 2, "too_close_to_tell": 16}, "mean_difference": -0.00846, "mean_absolute_difference_as_percent_of_the_mean_size": 6.2, "mean_absolute_difference_in_changes_between_members_as_percent_of_their_mean_size": 39.7}, "rev-vdW-DF2 against r²SCAN+rVV10": {"on_each_member's_sign": {"agree": 13, "disagree": 0}, "on_each_pair's_order": {"agree": 69, "disagree": 1, "too_close_to_tell": 8}, "mean_difference": -0.185, "mean_absolute_difference_as_percent_of_the_mean_size": 13.6, "mean_absolute_difference_in_changes_between_members_as_percent_of_their_mean_size": 30.5}, "RPBE against r²SCAN+rVV10": {"on_each_member's_sign": {"agree": 13, "disagree": 0}, "on_each_pair's_order": {"agree": 70, "disagree": 0, "too_close_to_tell": 8}, "mean_difference": -0.104, "mean_absolute_difference_as_percent_of_the_mean_size": 7.6, "mean_absolute_difference_in_changes_between_members_as_percent_of_their_mean_size": 27.8}}}, {"quantity": "the largest rise on the whole way from the reactants to the products, any desorption included, in eV", "methods_and_checks": ["Plane-wave PAW DFT on slabs in the DFT code, with no zero-point terms. A learned potential proposed the structures, r²SCAN+rVV10 converged them, and any other method is a single point on those. This sort of step hasn't been checked against measurements. Where 17 of our saddles' energies from the gas were set against experiments, mostly for small molecules on silicon and metals, r²SCAN+rVV10 was off by 0.38 eV on average (70% of their mean size), and too low in 16. On the same structures the error was 0.30 eV (55%) in rev-vdW-DF2, 0.28 eV (51%) in RPBE. RPBE has no dispersion term, so can put a state that dispersion binds, as it does a large adsorbed molecule, far too high. The methods' agreement is therefore also counted without it."], "members": [{"member": "Al", "note": "No path was found."}, {"member": "As", "note": "Its own record lists a doubt. In one of its states a bare dimer is flat, and the methods disagree on what that costs. ", "r²SCAN+rVV10": 1.13, "HSE06-D3(BJ)": 1.12, "rev-vdW-DF2": 0.94, "RPBE": 1.01}, {"member": "Bi", "note": "Its own record lists a doubt. ", "r²SCAN+rVV10": 1.33, "HSE06-D3(BJ)": 1.09, "rev-vdW-DF2": 1.07, "RPBE": 1.32}, {"member": "C", "note": "Its own record lists a doubt. ", "r²SCAN+rVV10": 1.12, "HSE06-D3(BJ)": 1.09, "rev-vdW-DF2": 0.99, "RPBE": 0.98}, {"member": "Ga", "note": "Its own record lists a doubt. In one of its states a bare dimer is flat, and the methods disagree on what that costs. ", "r²SCAN+rVV10": 1.31, "HSE06-D3(BJ)": 1.24, "rev-vdW-DF2": 1.19, "RPBE": 1.31}, {"member": "Ge", "note": "Its own record lists a doubt. ", "r²SCAN+rVV10": 1.29, "HSE06-D3(BJ)": 1.42, "rev-vdW-DF2": 1.21, "RPBE": 1.25}, {"member": "In", "note": "Its own record lists a doubt. ", "r²SCAN+rVV10": 1.82, "HSE06-D3(BJ)": 1.9, "rev-vdW-DF2": 1.52, "RPBE": 1.56}, {"member": "N", "note": "Its own record lists a doubt. ", "r²SCAN+rVV10": 1.0, "HSE06-D3(BJ)": 1.05, "rev-vdW-DF2": 0.78, "RPBE": 0.86}, {"member": "P", "note": "Its own record lists a doubt. ", "r²SCAN+rVV10": 1.12, "HSE06-D3(BJ)": 1.07, "rev-vdW-DF2": 0.89, "RPBE": 0.96}, {"member": "Pb", "note": "Its own record lists a doubt. ", "r²SCAN+rVV10": 1.41, "HSE06-D3(BJ)": 1.56, "rev-vdW-DF2": 1.37, "RPBE": 1.37}, {"member": "S", "note": "Its own record lists a doubt. ", "r²SCAN+rVV10": 1.58, "HSE06-D3(BJ)": 1.54, "rev-vdW-DF2": 1.41, "RPBE": 1.51}, {"member": "Sb", "note": "Its own record lists a doubt. ", "r²SCAN+rVV10": 1.19, "HSE06-D3(BJ)": 1.07, "rev-vdW-DF2": 0.98, "RPBE": 1.04}, {"member": "Sn", "note": "Its own record lists a doubt. ", "r²SCAN+rVV10": 1.57, "HSE06-D3(BJ)": 1.65, "rev-vdW-DF2": 1.41, "RPBE": 1.51}, {"member": "Te", "note": "Its own record lists a doubt. ", "r²SCAN+rVV10": 1.82, "HSE06-D3(BJ)": 1.78, "rev-vdW-DF2": 1.52, "RPBE": 1.66}], "agreement": {"margin": 0.03, "all methods but RPBE": {"on_each_member's_sign": {"agree": 13, "disagree": 0}, "on_each_pair's_order": {"agree": 60, "disagree": 2, "too_close_to_tell": 16}}, "all methods": {"on_each_member's_sign": {"agree": 13, "disagree": 0}, "on_each_pair's_order": {"agree": 60, "disagree": 4, "too_close_to_tell": 14}}, "HSE06-D3(BJ) against r²SCAN+rVV10": {"on_each_member's_sign": {"agree": 13, "disagree": 0}, "on_each_pair's_order": {"agree": 60, "disagree": 2, "too_close_to_tell": 16}, "mean_difference": -0.00846, "mean_absolute_difference_as_percent_of_the_mean_size": 6.2, "mean_absolute_difference_in_changes_between_members_as_percent_of_their_mean_size": 39.7}, "rev-vdW-DF2 against r²SCAN+rVV10": {"on_each_member's_sign": {"agree": 13, "disagree": 0}, "on_each_pair's_order": {"agree": 69, "disagree": 1, "too_close_to_tell": 8}, "mean_difference": -0.185, "mean_absolute_difference_as_percent_of_the_mean_size": 13.6, "mean_absolute_difference_in_changes_between_members_as_percent_of_their_mean_size": 30.5}, "RPBE against r²SCAN+rVV10": {"on_each_member's_sign": {"agree": 13, "disagree": 0}, "on_each_pair's_order": {"agree": 70, "disagree": 0, "too_close_to_tell": 8}, "mean_difference": -0.104, "mean_absolute_difference_as_percent_of_the_mean_size": 7.6, "mean_absolute_difference_in_changes_between_members_as_percent_of_their_mean_size": 27.8}}}, {"quantity": "the reaction energy, in eV", "methods_and_checks": ["Plane-wave PAW DFT on slabs in the DFT code, with no zero-point terms. A learned potential proposed the structures, r²SCAN+rVV10 converged them, and any other method is a single point on those. This sort of step hasn't been checked against measurements. Where 17 of our saddles' energies from the gas were set against experiments, mostly for small molecules on silicon and metals, r²SCAN+rVV10 was off by 0.38 eV on average (70% of their mean size), and too low in 16. On the same structures the error was 0.30 eV (55%) in rev-vdW-DF2, 0.28 eV (51%) in RPBE. RPBE has no dispersion term, so can put a state that dispersion binds, as it does a large adsorbed molecule, far too high. The methods' agreement is therefore also counted without it."], "members": [{"member": "Al", "note": "Its own record lists a doubt. ", "r²SCAN+rVV10": -0.07, "HSE06-D3(BJ)": 0.0, "rev-vdW-DF2": 0.08, "RPBE": 0.04}, {"member": "As", "note": "Its own record lists a doubt. In one of its states a bare dimer is flat, and the methods disagree on what that costs. ", "r²SCAN+rVV10": -0.47, "HSE06-D3(BJ)": -0.45, "rev-vdW-DF2": -0.42, "RPBE": -0.39}, {"member": "Bi", "note": "Its own record lists a doubt. ", "r²SCAN+rVV10": -0.13, "HSE06-D3(BJ)": -0.22, "rev-vdW-DF2": -0.13, "RPBE": 0.09}, {"member": "C", "note": "Its own record lists a doubt. ", "r²SCAN+rVV10": -0.74, "HSE06-D3(BJ)": -0.74, "rev-vdW-DF2": -0.68, "RPBE": -0.66}, {"member": "Ga", "note": "Its own record lists a doubt. In one of its states a bare dimer is flat, and the methods disagree on what that costs. ", "r²SCAN+rVV10": 0.17, "HSE06-D3(BJ)": 0.23, "rev-vdW-DF2": 0.36, "RPBE": 0.43}, {"member": "Ge", "note": "Its own record lists a doubt. ", "r²SCAN+rVV10": 0.06, "HSE06-D3(BJ)": 0.08, "rev-vdW-DF2": 0.08, "RPBE": 0.09}, {"member": "In", "note": "Its own record lists a doubt. ", "r²SCAN+rVV10": 0.83, "HSE06-D3(BJ)": 0.97, "rev-vdW-DF2": 0.96, "RPBE": 1.03}, {"member": "N", "note": "Its own record lists a doubt. ", "r²SCAN+rVV10": -0.94, "HSE06-D3(BJ)": -0.88, "rev-vdW-DF2": -0.88, "RPBE": -0.87}, {"member": "P", "note": "Its own record lists a doubt. ", "r²SCAN+rVV10": -0.5, "HSE06-D3(BJ)": -0.47, "rev-vdW-DF2": -0.46, "RPBE": -0.43}, {"member": "Pb", "note": "Its own record lists a doubt. ", "r²SCAN+rVV10": 0.42, "HSE06-D3(BJ)": 0.46, "rev-vdW-DF2": 0.42, "RPBE": 0.48}, {"member": "S", "note": "Its own record lists a doubt. ", "r²SCAN+rVV10": 0.21, "HSE06-D3(BJ)": 0.23, "rev-vdW-DF2": 0.09, "RPBE": 0.22}, {"member": "Sb", "note": "Its own record lists a doubt. ", "r²SCAN+rVV10": -0.34, "HSE06-D3(BJ)": -0.34, "rev-vdW-DF2": -0.28, "RPBE": -0.25}, {"member": "Sn", "note": "Its own record lists a doubt. ", "r²SCAN+rVV10": 0.26, "HSE06-D3(BJ)": 0.28, "rev-vdW-DF2": 0.29, "RPBE": 0.32}, {"member": "Te", "note": "Its own record lists a doubt. ", "r²SCAN+rVV10": 0.26, "HSE06-D3(BJ)": 0.19, "rev-vdW-DF2": 0.16, "RPBE": 0.33}], "agreement": {"margin": 0.03, "all methods but RPBE": {"on_each_member's_sign": {"agree": 13, "disagree": 1}, "on_each_pair's_order": {"agree": 82, "disagree": 4, "too_close_to_tell": 5}}, "all methods": {"on_each_member's_sign": {"agree": 12, "disagree": 2}, "on_each_pair's_order": {"agree": 80, "disagree": 5, "too_close_to_tell": 6}}, "HSE06-D3(BJ) against r²SCAN+rVV10": {"on_each_member's_sign": {"agree": 13, "disagree": 0, "too_close_to_tell": 1}, "on_each_pair's_order": {"agree": 86, "disagree": 2, "too_close_to_tell": 3}, "mean_difference": 0.0229, "mean_absolute_difference_as_percent_of_the_mean_size": 11.9, "mean_absolute_difference_in_changes_between_members_as_percent_of_their_mean_size": 10.9}, "rev-vdW-DF2 against r²SCAN+rVV10": {"on_each_member's_sign": {"agree": 13, "disagree": 1}, "on_each_pair's_order": {"agree": 83, "disagree": 3, "too_close_to_tell": 5}, "mean_difference": 0.0407, "mean_absolute_difference_as_percent_of_the_mean_size": 18.7, "mean_absolute_difference_in_changes_between_members_as_percent_of_their_mean_size": 16.8}, "RPBE against r²SCAN+rVV10": {"on_each_member's_sign": {"agree": 12, "disagree": 2}, "on_each_pair's_order": {"agree": 84, "disagree": 4, "too_close_to_tell": 3}, "mean_difference": 0.101, "mean_absolute_difference_as_percent_of_the_mean_size": 26.1, "mean_absolute_difference_in_changes_between_members_as_percent_of_their_mean_size": 13.8}}}]}